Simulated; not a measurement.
{"formula": "Hf5Al3", "space_group": "P6_3/mcm", "property": "shifts of the vibrations at Γ with pressure", "method": {"name": "harmonic modes at Γ, from force constants by displacements in r²SCAN, in cells with 2% less and more volume, with the shape and atoms relaxed, in the same magnetic order", "program": "The DFT code, with our own scripts for the modes and their slopes", "known_error": "In our only test on a metal, Sb, the slope was nearly twice the measured one, while in 14 insulators without moments, half of 62 measured slopes, all under 10 cm⁻¹ per GPa, were met within 0.4."}, "notes": ["A Grüneisen parameter is −d ln ν/d ln V, and a slope is that times the frequency over the bulk modulus, both at zero pressure and 0 K.", "A line whose frequency is imaginary or zero is given no shift.", "In our tests, two codes' Grüneisen parameters differed by up to 0.15 for lines above 170 cm⁻¹, and mostly by up to 0.4 for those from 90 to 150, and none under 90 was compared. For a line near 90 cm⁻¹ that pressure softens fast, they were −5.9 and −4.4.", "A negative frequency is an imaginary one.", "The k-points can move a metal's low modes far: in our tests a denser mesh raised one by half in one metal, and made a large imaginary one real in another.", "The values leave out spin–orbit coupling."], "caution": "Some of these results are doubtful; see the notes after them.", "structure": {"cell": {"a": 8.088, "c": 5.683}, "sites": [["Hf", "4d", "1/3", "2/3", 0], ["Hf", "6g", 0.239, 0, 0.25], ["Al", "6g", 0.6037, 0, 0.25]], "relaxed_in": "r²SCAN", "starting_structure": "a calculated one from the Materials Project"}, "values": {"highest_mode_slope_cm-1_per_GPa": null, "highest_mode_gruneisen_parameter": null, "least_gruneisen_parameter_of_modes_from_50_cm-1": null, "modes": [{"frequency_cm-1": -46, "symmetry": "E1g", "allowed_in": "Raman", "gruneisen_parameter": null, "slope_cm-1_per_GPa": null, "kinetic_energy_and_motion": "Hf 84%, Al 16%"}, {"frequency_cm-1": 75, "symmetry": "E1g", "allowed_in": "Raman", "gruneisen_parameter": null, "slope_cm-1_per_GPa": null, "kinetic_energy_and_motion": "Hf 100%"}, {"frequency_cm-1": 85, "symmetry": "E2g", "allowed_in": "Raman", "gruneisen_parameter": null, "slope_cm-1_per_GPa": null, "kinetic_energy_and_motion": "Hf 99%"}, {"frequency_cm-1": 85, "symmetry": "E1u", "allowed_in": "infrared", "gruneisen_parameter": null, "slope_cm-1_per_GPa": null, "kinetic_energy_and_motion": "Hf 98%"}, {"frequency_cm-1": 86, "symmetry": "E2u", "allowed_in": "neither Raman nor infrared", "gruneisen_parameter": null, "slope_cm-1_per_GPa": null, "kinetic_energy_and_motion": "Hf 97%"}, {"frequency_cm-1": 89, "symmetry": "E2g", "allowed_in": "Raman", "gruneisen_parameter": null, "slope_cm-1_per_GPa": null, "kinetic_energy_and_motion": "Hf 95%"}, {"frequency_cm-1": 95, "symmetry": "B2g", "allowed_in": "neither Raman nor infrared", "gruneisen_parameter": null, "slope_cm-1_per_GPa": null, "kinetic_energy_and_motion": "Hf 96%"}, {"frequency_cm-1": 100, "symmetry": "A2u", "allowed_in": "infrared", "gruneisen_parameter": null, "slope_cm-1_per_GPa": null, "kinetic_energy_and_motion": "Hf 96%"}, {"frequency_cm-1": 106, "symmetry": "E2u", "allowed_in": "neither Raman nor infrared", "gruneisen_parameter": null, "slope_cm-1_per_GPa": null, "kinetic_energy_and_motion": "Hf 99%"}, {"frequency_cm-1": 106, "symmetry": "B1u", "allowed_in": "neither Raman nor infrared", "gruneisen_parameter": null, "slope_cm-1_per_GPa": null, "kinetic_energy_and_motion": "Hf 97%"}, {"frequency_cm-1": 113, "symmetry": "A1g", "allowed_in": "Raman", "gruneisen_parameter": null, "slope_cm-1_per_GPa": null, "kinetic_energy_and_motion": "Hf 98%"}, {"frequency_cm-1": 116, "symmetry": "B1g", "allowed_in": "neither Raman nor infrared", "gruneisen_parameter": null, "slope_cm-1_per_GPa": null, "kinetic_energy_and_motion": "Hf 100%"}, {"frequency_cm-1": 118, "symmetry": "A2g", "allowed_in": "neither Raman nor infrared", "gruneisen_parameter": null, "slope_cm-1_per_GPa": null, "kinetic_energy_and_motion": "Hf 95%"}, {"frequency_cm-1": 119, "symmetry": "E2g", "allowed_in": "Raman", "gruneisen_parameter": null, "slope_cm-1_per_GPa": null, "kinetic_energy_and_motion": "Hf 97%"}, {"frequency_cm-1": 120, "symmetry": "E1u", "allowed_in": "infrared", "gruneisen_parameter": null, "slope_cm-1_per_GPa": null, "kinetic_energy_and_motion": "Hf 97%"}, {"frequency_cm-1": 125, "symmetry": "B2u", "allowed_in": "neither Raman nor infrared", "gruneisen_parameter": null, "slope_cm-1_per_GPa": null, "kinetic_energy_and_motion": "Hf 98%"}, {"frequency_cm-1": 167, "symmetry": "A2g", "allowed_in": "neither Raman nor infrared", "gruneisen_parameter": null, "slope_cm-1_per_GPa": null, "kinetic_energy_and_motion": "Hf 99%"}, {"frequency_cm-1": 173, "symmetry": "B1u", "allowed_in": "neither Raman nor infrared", "gruneisen_parameter": null, "slope_cm-1_per_GPa": null, "kinetic_energy_and_motion": "Hf 98%"}, {"frequency_cm-1": 227, "symmetry": "B2g", "allowed_in": "neither Raman nor infrared", "gruneisen_parameter": null, "slope_cm-1_per_GPa": null, "kinetic_energy_and_motion": "Al 96%"}, {"frequency_cm-1": 238, "symmetry": "E1g", "allowed_in": "Raman", "gruneisen_parameter": null, "slope_cm-1_per_GPa": null, "kinetic_energy_and_motion": "Al 83%, Hf 17%"}, {"frequency_cm-1": 244, "symmetry": "E2u", "allowed_in": "neither Raman nor infrared", "gruneisen_parameter": null, "slope_cm-1_per_GPa": null, "kinetic_energy_and_motion": "Al 97%"}, {"frequency_cm-1": 255, "symmetry": "A2u", "allowed_in": "infrared", "gruneisen_parameter": null, "slope_cm-1_per_GPa": null, "kinetic_energy_and_motion": "Al 88%"}, {"frequency_cm-1": 302, "symmetry": "A1g", "allowed_in": "Raman", "gruneisen_parameter": null, "slope_cm-1_per_GPa": null, "kinetic_energy_and_motion": "Al 98%"}, {"frequency_cm-1": 307, "symmetry": "B1u", "allowed_in": "neither Raman nor infrared", "gruneisen_parameter": null, "slope_cm-1_per_GPa": null, "kinetic_energy_and_motion": "Al 96%"}, {"frequency_cm-1": 312, "symmetry": "E2g", "allowed_in": "Raman", "gruneisen_parameter": null, "slope_cm-1_per_GPa": null, "kinetic_energy_and_motion": "Al 94%"}, {"frequency_cm-1": 317, "symmetry": "E1u", "allowed_in": "infrared", "gruneisen_parameter": null, "slope_cm-1_per_GPa": null, "kinetic_energy_and_motion": "Al 93%"}, {"frequency_cm-1": 338, "symmetry": "E1u", "allowed_in": "infrared", "gruneisen_parameter": null, "slope_cm-1_per_GPa": null, "kinetic_energy_and_motion": "Al 94%"}, {"frequency_cm-1": 342, "symmetry": "E2g", "allowed_in": "Raman", "gruneisen_parameter": null, "slope_cm-1_per_GPa": null, "kinetic_energy_and_motion": "Al 99%"}, {"frequency_cm-1": 344, "symmetry": "B2u", "allowed_in": "neither Raman nor infrared", "gruneisen_parameter": null, "slope_cm-1_per_GPa": null, "kinetic_energy_and_motion": "Al 98%"}, {"frequency_cm-1": 361, "symmetry": "A2g", "allowed_in": "neither Raman nor infrared", "gruneisen_parameter": null, "slope_cm-1_per_GPa": null, "kinetic_energy_and_motion": "Al 94%"}], "bulk_modulus_GPa": 117, "percent_change_of_axes_for_1_percent_of_volume": {"a": 0.29, "c": 0.41}}, "ground_state": {"method": "r²SCAN", "program": "dft", "energy_above_hull_meV_per_atom": 49, "magnetic_order": "ferromagnetic", "kind_of_order_is_decided_in_this_method": false}, "notes_on_the_results": {"notes": ["If it's really a metal, free electrons largely hide the infrared lines.", "An imaginary frequency means that in r²SCAN the crystal would distort along that vibration. Moving the atoms along the vibration at 46i cm⁻¹ would lower the space group to C2/c or C2/m, or further, depending on how its components are combined.", "No shift counts as a value, since the structure is unstable as calculated.", "Its harmonic spectrum, by frozen waves, has a mode of 47i cm⁻¹ at M, so the crystal may distort at 0 K, and all of this is for the undistorted structure. r²SCAN can invent an imaginary mode in a magnetic metal: in our test it gave a stable ferromagnet (hcp Co) a large one, in two programs.", "The remaining notes are on the crystal's structure and ground state.", "Learned potentials relaxed some other structures of this formula and put them higher, and DFT didn't calculate them, so one may still be lower.", "The magnetic order is undecided, since the lowest states are too close to rank with confidence. DFT often gives a metal weak moments that the real one lacks, so this one's may not be real."]}, "run_times": {"this_property": ["r²SCAN relaxation in a fixed cell, 5 runs (16 atoms, 324 k-points, spin-polarised): from 28 s (1 step) to 55 s (3 steps) on 16 vCPUs (AMD EPYC), summing to 3.6 min.", "r²SCAN finite-difference Γ-point phonons with their ground state, 3 runs (16 atoms, 324 k-points, spin-polarised): 14 to 15 min each on 16 vCPUs (AMD EPYC), summing to 43 min.", "Together these used 13 vCPU-hours."]}}